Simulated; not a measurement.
{"formula": "C13H11N3O3S", "space_group": "C2", "property": "spin–orbit splittings at the band edges", "method": {"name": "r²SCAN with spin–orbit coupling", "program": "dft", "known_error": "In our tests on 11 semiconductors with no atom heavier than tellurium, r²SCAN's split-off energies were typically 5% under the measured ones (in Carrier and Wei, arXiv:cond-mat/0403409), while its gaps are usually too narrow, and its spin splittings have had only one test against measurement (Sakano et al., arXiv:1205.3005)."}, "notes": ["The bands, and so the gap, were made self-consistent with spin–orbit coupling, with no atom moved.", "Coordinates of k are in the reciprocal axes of the conventional cell."], "caution": "The crystal's structure or ground state is in some doubt; see the notes after the results.", "structure": {"cell": {"a": 11.273, "b": 6.94, "c": 15.697, "beta": 100.71}, "sites": [["C", "4c", 0.0081, 0, 0.2467], ["C", "4c", 0.0358, 0.818, 0.7212], ["C", "4c", 0.085, 0.0071, 0.3971], ["C", "4c", 0.1018, 0.6943, 0.7779], ["C", "4c", 0.1176, 0.4632, 0.1085], ["C", "4c", 0.144, 0.4237, 0.6825], ["C", "4c", 0.1549, 0.5121, 0.7646], ["C", "4c", 0.1631, 1.0034, 0.0213], ["C", "4c", 0.1789, 0.2673, 0.412], ["C", "4c", 0.2004, 0.2514, 0.6731], ["C", "4c", 0.223, 0.418, 0.8379], ["C", "4c", 0.2205, 0.7405, 0.1727], ["C", "4c", 0.231, 0.6604, 0.2548], ["H", "4c", 0.0441, 0.4599, 0.145], ["H", "4c", 0.0861, 0.4137, 0.0426], ["H", "4c", 0.0906, 0.4899, 0.6257], ["H", "4c", 0.1157, 0.745, 0.8445], ["H", "4c", 0.0872, 0.0149, 0.055], ["H", "4c", 0.154, 0.8742, 0.9813], ["H", "4c", 0.1689, 0.1297, 0.9814], ["H", "4c", 0.1903, 0.3696, 0.1407], ["H", "4c", 0.1911, 0.1853, 0.6096], ["H", "4c", 0.1878, 0.5243, 0.2631], ["H", "4c", 0.2325, 0.3866, 0.4425], ["O", "4c", 0.009, 0.0625, 0.8265], ["O", "4c", 0.1604, 0.6546, 0.1001], ["O", "4c", 0.2249, 0.4993, 0.9163], ["N", "4c", 0.0767, 0.0931, 0.3188], ["N", "4c", 0.1371, 0.263, 0.3277], ["N", "4c", 0.1495, 0.1121, 0.4584], ["S", "4c", 0.0095, 0.7902, 0.3924]], "relaxed_in": "r²SCAN+rVV10", "starting_structure": "a measured one from the Crystallography Open Database"}, "values": {"r²SCAN_gap_without_the_coupling_eV": 1.81, "r²SCAN_gap_with_the_coupling_eV": 1.81, "valence_top_at": "near k = (0.17, 0, 0.25)", "conduction_bottom_at": "Γ", "valence_spin_splitting_meV": 0, "conduction_spin_splitting_meV": 0, "conduction_spin_splitting_coefficient_α_eV_Å": "under 0.05"}, "ground_state": {"method": "r²SCAN+rVV10", "program": "dft", "energy_above_hull_meV_per_atom": 310, "magnetic_order": "none"}, "notes_on_the_results": {"notes": ["Without the coupling, neither edge is a threefold level that lies clear of the other bands, so no split-off energy is given.", "Spins at the valence edge: the band's two branches lie within 1 meV of each other. The edge lies 0.125 Å⁻¹ from the zone-boundary point k = (0, 0, 0.5), where time reversal makes them meet, and 1.0 meV higher than the band there. That is more than the splitting, so the edge has been moved by something else, and no linear coefficient describes it.", "Spins at the conduction edge: the band's two branches lie within 1 meV of each other. Near Γ they have no splitting that is linear in k, or one with a coefficient under 0.05 eV Å.", "The remaining notes are on the crystal's structure and ground state.", "Its volume ends 6% smaller than in the measured structure from which it began. The calculation leaves out thermal and zero-point expansion.", "In our tests on crystals of molecules, so narrow a gap in r²SCAN+rVV10 was typically 25 to 40% narrower than HSE06's, which may itself be too narrow."]}, "run_times": {"this_property": ["r²SCAN single point, 2 runs (62 atoms): 11 s (16 k-points) and 35 s (72 k-points) on 16 vCPUs (Intel Xeon).", "r²SCAN single point with band energies, 3 runs (62 atoms, 16 k-points): from 26 s (bands at 15 k-points) to 52 s (bands at 51 k-points) on 16 vCPUs (Intel Xeon), summing to 1.8 min.", "r²SCAN+SOC single point with band energies (62 atoms, 16 k-points, with a search for the band edges over many further k-points): 80 s on 16 vCPUs (AMD EPYC).", "Together these used 62 vCPU-minutes."]}}